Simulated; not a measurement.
{"formula": "BaAu2SnSe4", "space_group": "I222", "property": "Mössbauer parameters", "of": {"nucleus": "197Au"}, "method": {"name": "r²SCAN+rVV10", "program": "dft", "known_error": "Those of linear gold(I) were 11 to 38% too small, and those of square-planar gold(III) up to 1.9 mm/s off, most of all where the measured one is near zero."}, "notes": ["Spin–orbit coupling is left out, which can move the gradients at and beside Au and Sn. In our tests it moved some heavy elements' by next to nothing, and Bi's in Bi₂Se₃ by over half."], "caution": "The crystal's structure or ground state is in some doubt; see the notes after the results.", "structure": {"cell": {"a": 6.83, "b": 8.052, "c": 8.375}, "sites": [["Ba", "2a", 0, 0, 0], ["Au", "4j", 0, 0.5, 0.1757], ["Sn", "2c", 0, 0, 0.5], ["Se", "8k", 0.2136, 0.1829, 0.3209]], "relaxed_in": "r²SCAN+rVV10", "starting_structure": "a calculated one, made by putting other elements into a structure from the Materials Project or the Crystallography Open Database and relaxing it with the learned potential PET-OMat"}, "values": {"sites": {"Au": {"isomer_shift_mm_per_s": null, "quadrupole_splitting_mm_per_s": -4.27, "Vzz_1e21_V_per_m2": -40.2, "asymmetry": 0.08, "Vzz_axis": "towards a neighbouring Se"}}}, "ground_state": {"method": "r²SCAN+rVV10", "program": "dft", "energy_above_hull_meV_per_atom": 22, "magnetic_order": "none"}, "notes_on_the_results": {"notes": ["The parameters are for atoms at rest. Velocities are for the γ ray of 77.3 keV. The splitting has the sign of eQVzz, for the ground level's tabulated quadrupole moment Q of +547 mb (Stone, IAEA, INDC(NDS)-0833, 2021).", "At Au the isomer shift comes out as +1.61 mm/s.", "By Löwdin's projections in the DFT code, Au's d orbitals hold 9.72 electrons, and dxy + dx²−y² − (dxz + dyz)/2 − dz² is +0.18, with z along the axis of Vzz. These counts move charge from anions to cations, so they compare only between sites with like neighbours, and to about 0.03 electron. A positive imbalance makes Vzz more positive, but uneven p orbitals, which aren't counted, often outweigh it.", "The isomer shift is against a source in Pt, from the density at the nucleus by a straight line that is fitted to the measured shifts of 12 sites. It misses those by nearly a fifth of their range, so the shift isn't given as a value.", "The remaining notes are on the crystal's structure and ground state.", "The crystal lies 22 meV per atom above another structure of this formula, one built by analogy with a form of BaAu₂SnS₄, in space group C222_1.", "At its size, the gap in r²SCAN+rVV10 is typically 20 to 40% too narrow, by our tests, and can be under half the real one."]}, "run_times": {"this_property": ["r²SCAN+rVV10 single point with electric field gradients (8 atoms, 192 k-points): 31 s on 4 vCPUs (Intel Xeon).", "r²SCAN+rVV10 single point (8 atoms, 192 k-points): 35 s on 4 vCPUs (AMD EPYC).", "Together these used 4.4 vCPU-minutes."]}}